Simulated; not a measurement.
{"formula": "Pb4MnSb3O13", "space_group": "Cm", "property": "refractive index and optical absorption", "method": {"name": "r²SCAN+U by independent particles, moved to HSE06's gap, without excitons, local fields, phonons or spin–orbit coupling", "program": "dft", "known_error": "We have no test on magnets, and in our tests on 54 other crystals with direct gaps over 1.2 eV, it missed the refractive index measured below the gap by 3% on average."}, "notes": ["In a magnet one shift for all transitions is crude, and those within an ion's own shell, which colour many such crystals, are missing. If p, d or f levels of Pb and Sb form a band edge, spin–orbit coupling mixes them, which can brighten a weak or forbidden transition, though not one that parity forbids, and can shrink the spread between polarisations.", "Spin–orbit coupling, which is left out, narrows the band gap by an estimated 0.10 eV, and may move the onsets by as much.", "The onsets share the error of HSE06's gap. In our tests on 44 magnetic insulators of 3d metals, HSE06 missed the measured gap, mostly an edge of absorption, by 0.7 eV on average, and was usually too wide.", "The remaining notes are on the crystal's structure and ground state.", "In our tests on oxides, the gap in r²SCAN with a U missed measured ones by 0.5 eV on average, and was about as often too wide as too narrow.", "r²SCAN+U can choose the wrong magnetic order, or give one to a crystal that really has none."], "caution": "Some of these results are doubtful; see the notes after them.", "values": {"refractive_index_at_long_wavelengths": 2.24, "electronic_permittivity": 5.0, "refractive_index_at_589_nm": 2.35, "refractive_index_at_589_nm_by_polarisation": {"at 27° from c": 2.31, "at 12° from a": 2.36, "at 14° from b": 2.36}, "birefringence_at_long_wavelengths": 0.056, "birefringence_at_589_nm": 0.048, "abbe_number": null, "onset_of_direct_absorption_at_1_per_μm_eV": 2.25, "onset_above_band_gap_eV": 0.36, "onset_of_direct_absorption_at_10_per_μm_eV": 3.86, "direct_absorption_at_589_nm_per_μm": 0.017, "efficiency_of_an_ideal_solar_cell_0.5_μm_thick_by_direct_absorption_percent": 7.1}, "structure": {"cell": {"a": 12.683, "b": 7.422, "c": 7.551, "beta": 125.09}, "sites": [["Pb", "2a", 0, 0, 0], ["Pb", "2a", 0.0033, 0, 0.5004], ["Pb", "4b", 0.2442, 0.2488, 0.4922], ["Mn", "2a", 0.4983, 0, 0.9944], ["Sb", "2a", 0.4986, 0, 0.4999], ["Sb", "4b", 0.2489, 0.2509, 0.9982], ["O", "2a", 0.1764, 0, 0.9286], ["O", "2a", 0.4206, 0, 0.6549], ["O", "2a", 0.5795, 0, 0.3468], ["O", "2a", 0.8197, 0, 0.0647], ["O", "2a", 0.8767, 0, 0.6238], ["O", "4b", 0.1217, 0.3011, 0.6848], ["O", "4b", 0.1243, 0.3086, 0.0662], ["O", "4b", 0.3728, 0.1956, 0.9267], ["O", "4b", 0.3746, 0.2009, 0.3145]], "relaxed_in": "r²SCAN+U (U = 1.7 eV on Mn)", "starting_structure": "a guess, made by putting other elements into another crystal's structure, and relaxing or resizing it with learned potentials"}, "ground_state": {"method": "r²SCAN+U", "program": "dft", "energy_above_hull_meV_per_atom": 0, "magnetic_order": "antiferromagnetic"}, "notes_on_the_results": {"notes": ["Every transition is moved up by 0.93 eV, which makes the least direct gap 1.88 eV, as in HSE06. That is also its band gap.", "The transition across r²SCAN+U's least direct gap is forbidden or nearly so: its Kane energy 2|p|²/m is under 0.01 eV. The first transition at that point whose mean Kane energy is 1 eV or more lies 1.89 eV higher.", "Direct absorption that is under 1 per μm, but can still matter in a thick piece, begins at the least direct gap of 1.88 eV.", "Some polarisation reaches 1 per μm at 2.22 eV, but from 2.44 to 2.91 eV none does, and only at 3.28 eV do they all. The first polarisation lies at 34° from c and the last at 13° from c, 40° apart. In between, the strongest absorption falls back to 0.08 per μm, at 2.56 eV.", "Up to 9 eV, the mean ε₂, smoothed by 0.1 eV, has peaks of 0.17 at 2.3 eV and 5.9 at 7.3 eV.", "Light of 589 nm lies above the direct gap, so the index there is the real part of a complex one, which we haven't tested and which can change fast with the wavelength. The mean index rises by 0.0579 from 656 to 486 nm, for an Abbe number of 23.3, which doesn't count, since the crystal absorbs at or near those wavelengths.", "Sunlight (AM1.5G) offers 17.4 mA/cm² above the band gap of 1.88 eV, of which a film 500 nm thick on a mirror, with no reflection at its front, absorbs 5.0. With only the radiative loss of a perfect absorber with that gap, a film's efficiency would be 7.1%.", "A weaker band lies below the main absorption, and the onset at 1 per μm may be either's.", "The remaining notes are on the crystal's structure and ground state.", "The spins lie 7.3 Å or more apart and hardly couple, so they would be paramagnetic at all but the lowest temperatures."]}, "run_times": {"this_property": ["HSE06 single point with band energies (42 atoms, 18 k-points, bands at 7 k-points, spin-polarised): 5.7 min on 32 vCPUs (Intel Xeon).", "r²SCAN+U single point with independent-particle optics (42 atoms, 64 k-points, 329 bands, k·p interpolation between the k-points, spin-polarised): 13 min on 16 vCPUs (Intel Xeon).", "r²SCAN+U single point with independent-particle optics (42 atoms, 64 k-points, 1 k-point for the optics, 64 empty bands, spin-polarised): 3.5 min on 16 vCPUs (Intel Xeon).", "Together these used 7.4 vCPU-hours."]}}